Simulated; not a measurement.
{"formula": "SrSeO4", "space_group": "I4_1/amd", "property": "effective masses", "method": {"name": "r²SCAN without spin–orbit coupling or phonons, as the bare bands' conductivity masses, averaged over each edge's carriers at 300 K", "program": "The DFT code and BoltzTraP2 26.3.1", "known_error": "We have no test on bands as narrow as its holes', whose masses depend strongly on the functional, and whose real carriers often hop as small polarons, while in our tests the electrons' masses of 12 semiconductors were 8% off HSE06's."}, "notes": ["A carrier's mass is the harmonic mean over directions.", "The distance to the next band is the least at one k-point, among the states within 0.1 eV of the edge.", "The remaining notes are on the crystal's structure and ground state.", "The gap in r²SCAN is typically 20 to 30% too narrow, by our tests."], "structure": {"origin_choice": 2, "cell": {"a": 7.501, "c": 6.613}, "sites": [["Sr", "4a", 0, 0.75, 0.125], ["Se", "4b", 0, 0.25, 0.375], ["O", "16h", 0, 0.0768, 0.2224]], "relaxed_in": "r²SCAN", "starting_structure": "a calculated one from the Open Quantum Materials Database"}, "values": {"electron_mass_mₑ": 0.55, "electron_masses_by_direction_mₑ": {"in the ab plane": 0.55, "along c": 0.54}, "electron_density_of_states_mass_mₑ": 0.53, "effective_density_of_conduction_states_at_300_K_per_cm3": 9.8e+18, "conduction_bottom_at": "Γ", "distance_to_the_next_conduction_band_eV": 1.5, "hole_mass_mₑ": 4.6, "hole_masses_by_direction_mₑ": {"in the ab plane": 4.0, "along c": 6.9}, "hole_density_of_states_mass_mₑ": 7.7, "effective_density_of_valence_states_at_300_K_per_cm3": 5.3e+20, "valence_top_at": "Γ", "distance_to_the_next_valence_band_eV": 0.0}, "ground_state": {"method": "r²SCAN", "program": "dft", "energy_above_hull_meV_per_atom": 27, "magnetic_order": "none"}, "notes_on_the_results": {"notes": ["The remaining notes are on the crystal's structure and ground state.", "The crystal lies 27 meV per atom above another structure of this formula, a measured one (COD 9014342) in space group P2_1/c."]}, "run_times": {"this_property": ["r²SCAN single point with band energies (12 atoms, 45 k-points, bands at 40 k-points): 11 s on 4 vCPUs (AMD EPYC).", "r²SCAN single point with band energies, 4 runs (12 atoms, 45 k-points): from 9 s (bands at 133 k-points) to 27 s (bands at 320 k-points) on 16 vCPUs, summing to 58 s.", "BoltzTraP2, band interpolation and Boltzmann transport (12 atoms, 7 bands, 361 irreducible k-points): 9 s on 4 vCPUs (Intel Xeon).", "Together these used 17 vCPU-minutes."]}}